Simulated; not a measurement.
{"formula": "AgAu12Zn3", "space_group": "P4/mmm", "property": "Mössbauer parameters", "of": {"nucleus": "197Au"}, "method": {"name": "r²SCAN", "program": "dft", "known_error": "Those of linear gold(I) were 11 to 38% too small, and those of square-planar gold(III) up to 1.9 mm/s off, most of all where the measured one is near zero."}, "notes": ["Spin–orbit coupling is left out, which can move the gradients at and beside Au. In our tests it moved some heavy elements' by next to nothing, and Bi's in Bi₂Se₃ by over half."], "caution": "Some of these results are doubtful; see the notes after them.", "structure": {"cell": {"a": 4.079, "c": 16.202}, "sites": [["Ag", "1a", 0, 0, 0], ["Au", "1c", 0.5, 0.5, 0], ["Au", "1d", 0.5, 0.5, 0.5], ["Au", "2h", 0.5, 0.5, 0.2535], ["Au", "4i", 0, 0.5, 0.1298], ["Au", "4i", 0, 0.5, 0.3765], ["Zn", "1b", 0, 0, 0.5], ["Zn", "2g", 0, 0, 0.2502]], "relaxed_in": "r²SCAN", "starting_structure": "a calculated one from the Alexandria database"}, "values": {"sites": {"Au1": {"isomer_shift_mm_per_s": null, "quadrupole_splitting_mm_per_s": -0.35, "Vzz_1e21_V_per_m2": -3.32, "asymmetry": 0, "Vzz_axis": "along c"}, "Au2": {"isomer_shift_mm_per_s": null, "quadrupole_splitting_mm_per_s": -0.95, "Vzz_1e21_V_per_m2": -8.94, "asymmetry": 0, "Vzz_axis": "along c"}, "Au3": {"isomer_shift_mm_per_s": null, "quadrupole_splitting_mm_per_s": -1.02, "Vzz_1e21_V_per_m2": -9.63, "asymmetry": 0, "Vzz_axis": "along c"}, "Au4": {"isomer_shift_mm_per_s": null, "quadrupole_splitting_mm_per_s": -0.73, "Vzz_1e21_V_per_m2": -6.89, "asymmetry": 0.08, "Vzz_axis": "at right angles to c"}, "Au5": {"isomer_shift_mm_per_s": null, "quadrupole_splitting_mm_per_s": -1.03, "Vzz_1e21_V_per_m2": -9.66, "asymmetry": 0.1, "Vzz_axis": "at right angles to c"}}}, "ground_state": {"method": "r²SCAN", "program": "dft", "energy_above_hull_meV_per_atom": 19, "magnetic_order": "none"}, "notes_on_the_results": {"notes": ["The parameters are for atoms at rest. Velocities are for the γ ray of 77.3 keV. The splitting has the sign of eQVzz, for the ground level's tabulated quadrupole moment Q of +547 mb (Stone, IAEA, INDC(NDS)-0833, 2021). A site's number counts its element's sites in the structure's order.", "At Au1 the isomer shift comes out as −0.22 mm/s.", "At Au1, a coarser mesh of k-points changes the quadrupole splitting by 0.06 mm/s.", "At Au2 the isomer shift comes out as +0.08 mm/s.", "At Au3 the isomer shift comes out as +0.15 mm/s.", "At Au4 the isomer shift comes out as +0.07 mm/s.", "At Au4, a coarser mesh of k-points changes the quadrupole splitting by 0.07 mm/s.", "At Au5 the isomer shift comes out as +0.20 mm/s.", "By Löwdin's projections in the DFT code, Au2's d orbitals hold 9.77 electrons, and dxy + dx²−y² − (dxz + dyz)/2 − dz² is +0.01, with z along the axis of Vzz; Au3's d orbitals hold 9.77 electrons, and dxy + dx²−y² − (dxz + dyz)/2 − dz² is +0.01, with z along the axis of Vzz; Au5's d orbitals hold 9.78 electrons, and dxy + dx²−y² − (dxz + dyz)/2 − dz² is +0.01, with z along the axis of Vzz. These counts move charge from anions to cations, so they compare only between sites with like neighbours, and to about 0.03 electron. A positive imbalance makes Vzz more positive, but uneven p orbitals, which aren't counted, often outweigh it.", "The isomer shift is against a source in Pt, from the density at the nucleus by a straight line that is fitted to the measured shifts of 12 sites. It misses those by nearly a fifth of their range, so the shift isn't given as a value."]}, "run_times": {"this_property": ["r²SCAN single point with electric field gradients (16 atoms, 676 k-points): 52 s on 4 vCPUs (Intel Xeon).", "r²SCAN single point with electric field gradients on a coarser k-mesh as a check (16 atoms, 324 k-points): 40 s on 4 vCPUs (Intel Xeon).", "r²SCAN single point (16 atoms, 768 k-points): 57 s on 16 vCPUs (Intel Xeon).", "Together these used 21 vCPU-minutes."]}}